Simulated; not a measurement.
{"formula": "Li2TaVS4", "space_group": "P-6m2", "property": "electric field gradients and quadrupole couplings", "method": {"name": "r²SCAN", "program": "dft", "known_error": "In our tests on 74 crystals, none a known magnet or with a U, 83 quadrupole couplings lay typically 10% from the measured ones, but small ones can be far off, and in four salts with nearly degenerate d orbitals Fe's Mössbauer splittings were mostly 1.6 to 3 times too large."}, "notes": ["The gradients are for atoms at rest. Vzz is the tensor's principal value of largest size. A coupling is the size of eQVzz/h, for the isotope's tabulated quadrupole moment Q (Stone, IAEA, INDC(NDS)-0833, 2021). A site's number counts its element's sites in the structure's order.", "Spin–orbit coupling is left out, which can move the gradients at and beside Ta. In our tests it moved some heavy elements' by next to nothing, and Bi's in Bi₂Se₃ by over half.", "The gradients are those of the magnetic state, whose order, uneven filling of the orbitals or slight distortion can give a site a gradient or an asymmetry that the structure's symmetry forbids. Where it makes a site's atoms differ, the largest is given. An NQR line leaves out the hyperfine field of that order, which would split it.", "The remaining notes are on the crystal's structure and ground state.", "A non-collinear magnetic order, of which none was calculated, may be lower.", "r²SCAN can give a metal moments that are too large, or that the real one lacks, and can choose the wrong order."], "caution": "Some of these results are doubtful; see the notes after them.", "structure": {"cell": {"a": 3.333, "c": 12.767}, "sites": [["Li", "2g", 0, 0, 0.2539], ["Ta", "1a", 0, 0, 0], ["V", "1b", 0, 0, 0.5], ["S", "2h", "1/3", "2/3", 0.1234], ["S", "2i", "2/3", "1/3", 0.3853]], "relaxed_in": "r²SCAN", "starting_structure": "a calculated one from the Open Quantum Materials Database"}, "values": {"sites": {"Li": {"Vzz_1e21_V_per_m2": -0.05, "asymmetry": 0.05, "isotope": "7Li", "quadrupole_coupling_size_MHz": 0.045, "highest_NQR_line_MHz": 0.022}, "Ta": {"Vzz_1e21_V_per_m2": -6.22, "asymmetry": 0.05, "isotope": "181Ta", "quadrupole_coupling_size_MHz": 477, "highest_NQR_line_MHz": 102}, "V": {"Vzz_1e21_V_per_m2": 3.38, "asymmetry": 0.63, "Vzz_axis": "at right angles to c", "isotope": "51V", "quadrupole_coupling_size_MHz": 4.25, "highest_NQR_line_MHz": 0.874}, "S1": {"Vzz_1e21_V_per_m2": -1.34, "asymmetry": 0.03, "isotope": "33S", "quadrupole_coupling_size_MHz": 2.25, "highest_NQR_line_MHz": 1.12}, "S2": {"Vzz_1e21_V_per_m2": -2.49, "asymmetry": 0.04, "isotope": "33S", "quadrupole_coupling_size_MHz": 4.18, "highest_NQR_line_MHz": 2.09}}}, "ground_state": {"method": "r²SCAN", "program": "dft", "energy_above_hull_meV_per_atom": 18, "magnetic_order": "antiferromagnetic"}, "notes_on_the_results": {"notes": ["By Löwdin's projections, V's d orbitals hold 3.82 electrons, and dxy + dx²−y² − (dxz + dyz)/2 − dz² is +0.13, with z along the axis of Vzz. These counts move charge from anions to cations, so they compare only between sites with like neighbours, and to about 0.03 electron. A positive imbalance makes Vzz more positive, but uneven p orbitals, which aren't counted, often outweigh it.", "At Li, Ta, S1 and S2, a coarser mesh of k-points may change the gradient by up to a quarter, or by 0.04 × 10²¹ V/m² where it is small.", "The remaining notes are on the crystal's structure and ground state.", "In its magnetic order, a distortion shifts atoms by up to 0.01 Å, which is averaged out in the structure that is given.", "The ground state's bands, in r²SCAN, touch or overlap only slightly, and that functional can close a real gap."]}, "run_times": {"this_property": ["r²SCAN single point with electric field gradients, 2 runs (32 atoms, spin-polarised): 29 s (120 k-points) and 2.0 min (210 k-points) on 16 vCPUs.", "r²SCAN single point (32 atoms, 256 k-points, spin-polarised): 2.8 min on 16 vCPUs (Intel Xeon).", "Together these used 85 vCPU-minutes."]}}